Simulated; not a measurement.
{"formula": "C20H22Br2N2O2", "space_group": "P-1", "property": "relaxed structure and formation energy", "method": {"name": "r²SCAN+rVV10", "program": "dft", "known_error": "On molecular and organic crystals with hydrogen in our tests, none with a Hubbard U, it put 14 formation energies 0.1 eV per atom below their measured enthalpies, and made volumes 5% too small, on average. Its competing phases and elements may have used any of our builds. Put on one zero, their energies agreed within 0.13 meV per atom in nine of ten, but about one magnetic run in fifty ended in another state."}, "notes": ["The hull is built from a list of measured and predicted phases of these elements, in the same method. Most of those were relaxed by a learned potential and then loosely by DFT, which in a few left the potential's cell as it was.", "The formation energy leaves out zero-point energy, which matters with so much hydrogen.", "The cohesive energy is relative to free atoms, and not to free molecules.", "An organic compound can lie far above the hull and still keep, since its bonds change only over high barriers.", "The groups are judged by their atoms' distances, and leave out bonds to metals.", "A label such as C1 counts that element's sites, in the structure's order.", "The formation energy is relative to graphite, H₂ molecules, O₂ molecules, N₂ molecules and solid Br₂.", "Our list of phases has no other structure of this formula, so none was compared.", "In a crystal of molecules, the gap in r²SCAN+rVV10 was typically 35 to 45% narrower than by G₀W₀ in our tests."], "values": {"formation_energy_eV_per_atom": -0.182, "energy_above_hull_meV_per_atom": 168, "cohesive_energy_eV_per_atom": 4.85, "band_gap_eV": 2.42, "gap_is_direct": false, "least_direct_gap_eV": 2.52, "density_g_per_cm3": 1.72, "volume_Å3_per_atom": 9.72, "magnetic_order": "none", "covalent_groups_of_non_metals_per_formula_unit": {"C20H18N2": 1, "H2O": 2}, "dimensions_of_bonding": 0, "is_polar": false, "nearest_neighbours_Å": {"H–O": 0.98, "C–H": 1.08, "C–N": 1.33, "C–C": 1.36, "H–Br": 2.31}, "neighbours": {"C1": "2 H at 1.09 Å (110° apart), 1 N at 1.47 Å and 1 C at 1.53 Å (N–C–C 110°)", "C2 and C3": "1 H at 1.08 Å, 1 C at 1.36 to 1.40 Å and 1 N at 1.33 to 1.37 Å (C–C–N 120 to 121°)", "C4, C7, C8, C9 and C10": "1 H at 1.08 Å and 2 C at 1.36 to 1.41 Å (C–C–C 119 to 121°)", "C5 and C6": "3 C at 1.40 to 1.43 Å", "H1, H2, H3, H4, H5, H6, H8, H9 and H10": "1 C at 1.08 to 1.09 Å", "H7 and H11": "1 O at 0.98 Å, facing 1 Br at 2.31 to 2.32 Å (O–H···Br 172 to 177°)", "O": "2 H at 0.98 Å (103° apart)", "N": "3 C (1 at 1.33, 1 at 1.37 and 1 at 1.47 Å)", "Br": "2 H at 2.31 and 2.32 Å (84° apart)"}, "lowest_mixture_of_other_formulas": [{"formula": "C", "share_of_atoms": 0.365}, {"formula": "CH4", "space_group": "I-43m", "share_of_atoms": 0.26, "formation_energy_eV_per_atom": -0.258, "structure_is_from": "the Materials Project"}, {"formula": "NH4Br", "space_group": "P-43m", "share_of_atoms": 0.25, "formation_energy_eV_per_atom": -0.6, "structure_is_from": "the Materials Project"}, {"formula": "H2O", "space_group": "R-3", "share_of_atoms": 0.125, "formation_energy_eV_per_atom": -1.067, "structure_is_from": "the Materials Project"}], "energy_above_that_mixture_meV_per_atom": 168}, "measured": ["Measured at 113 K: a = 7.520 Å, b = 8.075 Å, c = 9.206 Å, α = 110.34°, β = 106.96° and γ = 97.26° (Li and Li, Acta Crystallographica E, 2009; COD 2223825). The relaxed volume is 3.8% smaller. In the measured cell, the relaxed fractional coordinates put every atom but H within 0.10 Å of its measured place, and every H within 0.25 Å. A measured place of H is often rough, above all where it was found with X-rays, which hardly see H and put it too near the atom that it is bonded to.", "Measured: volume 10.10 Å³/atom (113 K, diffraction)."], "structure": {"cell": {"a": 7.362, "b": 8.013, "c": 9.119, "alpha": 109.45, "beta": 106.61, "gamma": 99.13}, "sites": [["C", "2i", 0.0676, 0.0251, 0.4562], ["C", "2i", 0.0949, 0.1778, 0.8401], ["C", "2i", 0.1089, 0.869, 0.7477], ["C", "2i", 0.1958, 0.2102, 1.0018], ["C", "2i", 0.2156, 0.8937, 0.9109], ["C", "2i", 0.2587, 0.0686, 0.0433], ["C", "2i", 0.2785, 0.7482, 0.9447], ["C", "2i", 0.3616, 0.0925, 0.2083], ["C", "2i", 0.3796, 0.7761, 0.1065], ["C", "2i", 0.4196, 0.9481, 0.238], ["H", "2i", 0.0394, 0.2786, 0.7993], ["H", "2i", 0.0688, 0.7384, 0.6423], ["H", "2i", 0.1553, 0.1694, 0.5218], ["H", "2i", 0.165, 0.9356, 0.4476], ["H", "2i", 0.2243, 0.3445, 0.0993], ["H", "2i", 0.2487, 0.6178, 0.8423], ["H", "2i", 0.3185, 0.4808, 0.589], ["H", "2i", 0.3965, 0.2253, 0.3098], ["H", "2i", 0.4314, 0.6671, 0.1344], ["H", "2i", 0.4996, 0.9669, 0.365], ["H", "2i", 0.5003, 0.4147, 0.6448], ["O", "2i", 0.3776, 0.4244, 0.6637], ["N", "2i", 0.051, 0.0065, 0.7157], ["Br", "2i", 0.2005, 0.5918, 0.387]], "relaxed_in": "r²SCAN+rVV10", "before_relaxation": {"source": "a measured one from the Crystallography Open Database", "space_group": "P-1", "cell": {"a": 7.52, "b": 8.075, "c": 9.206, "alpha": 110.34, "beta": 106.96, "gamma": 97.26}, "sites": [["C", "2i", 0.066, 0.0297, 0.4599], ["C", "2i", 0.09, 0.1738, 0.8375], ["C", "2i", 0.1077, 0.8658, 0.7453], ["C", "2i", 0.1903, 0.2065, 0.9972], ["C", "2i", 0.2143, 0.8919, 0.9088], ["C", "2i", 0.2554, 0.0659, 0.039], ["C", "2i", 0.277, 0.7462, 0.942], ["C", "2i", 0.3589, 0.0906, 0.2028], ["C", "2i", 0.379, 0.7761, 0.1031], ["C", "2i", 0.4171, 0.9484, 0.2325], ["H", "2i", 0.0475, 0.269, 0.8107], ["H", "2i", 0.0774, 0.7494, 0.6571], ["H", "2i", 0.1328, 0.1608, 0.5248], ["H", "2i", 0.1643, 0.9589, 0.4589], ["H", "2i", 0.2173, 0.3247, 0.082], ["H", "2i", 0.2491, 0.6299, 0.8543], ["H", "2i", 0.338, 0.458, 0.588], ["H", "2i", 0.388, 0.2059, 0.2922], ["H", "2i", 0.4238, 0.6804, 0.1273], ["H", "2i", 0.4852, 0.966, 0.3436], ["H", "2i", 0.494, 0.408, 0.642], ["O", "2i", 0.3807, 0.4163, 0.6546], ["N", "2i", 0.0493, 0.0014, 0.7128], ["Br", "2i", 0.1969, 0.5912, 0.3853]]}}, "notes_on_the_results": {"notes": ["DFT reaches this structure both by itself and after a learned potential has taken the relaxation's first steps. No distortion of lower symmetry was looked for, except any that an order of spins or orbitals brings, so the crystal may be unstable against one.", "The strongest bonds, judged by their lengths, form separate C₂₀H₁₈N₂ and H₂O groups and single Br atoms, and the shortest contact between those is H–O at 2.12 Å. Between atoms other than H it is C–O at 3.20 Å.", "No moments survive from a start with parallel spins.", "The band gap is indirect, from the zone-boundary point k = (0, 0.5, 0) to the zone-boundary point k = (0.5, −0.5, 0). The least direct gap lies at a point near k = (0.44, −0.39, 0.07). Here k is in the reciprocal axes of the conventional cell."]}, "run_times": {"relaxation_and_ground_state": ["The learned potential PET-MAD, first guess at the structure, which DFT may not use (48 atoms): 39 s on 4 vCPUs (AMD EPYC).", "r²SCAN+rVV10 single point, 2 runs (48 atoms, 3×3×3 k-mesh, spin-polarised): 11 to 12 s each on 16 vCPUs (AMD EPYC).", "r²SCAN+rVV10 relaxation, 5 runs (48 atoms): from 9 s (3×3×3 k-mesh, 2 steps) to 30 s (3×3×3 k-mesh, 15 steps) on 16 vCPUs (AMD EPYC), summing to 84 s.", "r²SCAN+rVV10 single point with band energies, 3 runs (48 atoms, 3×3×3 k-mesh): from 9 s (bands at 30 k-points) to 23 s (bands at 126 k-points) on 16 vCPUs (AMD EPYC), summing to 43 s.", "Together these used 43 vCPU-minutes."]}}